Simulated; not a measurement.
{"formula": "BaSrMgAs2", "space_group": "Cmc2_1", "property": "phonon spectrum", "method": {"name": "harmonic phonons by finite displacements in r²SCAN+rVV10", "program": "The DFT code for the forces and phonopy 4.13 for the interpolation, with our own scripts for the force constants and sums", "known_error": "In our tests of r²SCAN on insulators without moments, the highest optical frequency at Γ, without any longitudinal shift, was typically 1.3% from the measured one (91 crystals) and the entropy at 298 K 1.2% (62), with nine in ten within about 6 and 4%, but one soft polar mode was 30% too low."}, "notes": ["The force constants are from frozen waves at 6 distinct wavevectors, on a superlattice that is at least 8 Å across.", "The LO–TO splitting is from Born charges and ε∞ found by perturbation theory with r²SCAN.", "The optical frequencies at Γ are without the shift of the longitudinal modes.", "On a superlattice under 10 Å across the displacements may be off by 5% or more, since it has few of the long waves on which they rest.", "The sums over the modes are given whether or not the crystal survives to each temperature, and leave out anharmonicity and thermal expansion.", "An instability between the calculated wavevectors could be missed, as could a weak one to a uniform strain.", "The Debye temperature is that of a Debye spectrum with the same mean frequency, and can lie far from the usual one, which rests on the sound waves.", "The dispersion's lines are in the reciprocal axes of the conventional cell, and run from Γ up to the wave that doubles the primitive cell. A point with * is interpolated, which is least sure for the lowest branches, and can make a real mode imaginary. At ζ = 0 the longitudinal modes have their shift for that direction. On a superlattice under 10 Å across, a low mode with * can be off by half or more, as one was in our test of HfVGe.", "Wavevectors q are in the reciprocal axes of the conventional cell. After ≡ comes the shortest equivalent one.", "The remaining notes are on the crystal's structure and ground state.", "The gap in r²SCAN+rVV10 is typically 20 to 30% too narrow, by our tests."], "caution": "The crystal's structure or ground state is in some doubt; see the notes after the results.", "structure": {"cell": {"a": 4.466, "b": 16.452, "c": 8.246}, "sites": [["Ba", "4a", 0, 0.0503, 0], ["Sr", "4a", 0, 0.2022, 0.3407], ["Mg", "4a", 0, 0.4037, 0.1393], ["As", "4a", 0, 0.1781, 0.7082], ["As", "4a", 0, 0.4428, 0.8085]], "relaxed_in": "r²SCAN+rVV10", "starting_structure": "a calculated one from the Open Quantum Materials Database"}, "values": {"has_imaginary_modes": false, "highest_frequency_cm-1": 287, "optical_frequencies_at_gamma_cm-1": [59, 73, 73, 74, 83, 91, 97, 101, 114, 123, 125, 126, 129, 129, 131, 133, 141, 147, 156, 161, 162, 175, 208, 255, 263, 264, 264], "highest_longitudinal_frequency_at_gamma_cm-1": 287, "frequencies_at_zone_boundary_cm-1": {"q = (1, 0, 0) ≡ (0, 1, 0)": [35, 39, 53, 57, 62, 74, 78, 82, 82, 87, 110, 115, 115, 118, 125, 130, 134, 134, 139, 145, 153, 154, 166, 173, 177, 208, 263, 264, 265, 266], "q = (0, 0, 1/2)": [36, 36, 50, 50, 67, 67, 78, 78, 83, 83, 113, 113, 119, 119, 125, 125, 130, 130, 139, 139, 152, 152, 169, 169, 208, 208, 264, 264, 264, 264], "q = (1, 0, 1/2) ≡ (0, 1, 1/2)": [41, 41, 55, 55, 69, 69, 75, 75, 93, 93, 109, 109, 117, 117, 130, 130, 132, 132, 132, 132, 153, 153, 165, 165, 207, 207, 263, 263, 263, 263], "q = (1/2, 1/2, 1/2)": [51, 51, 79, 79, 83, 83, 89, 89, 103, 103, 110, 110, 121, 121, 131, 131, 137, 137, 150, 150, 158, 158, 164, 164, 195, 195, 244, 244, 276, 276], "q = (1/2, 1/2, 0)": [59, 68, 70, 74, 79, 82, 93, 99, 103, 106, 108, 111, 117, 121, 128, 132, 135, 139, 148, 154, 156, 158, 160, 163, 184, 206, 235, 248, 272, 278]}, "dispersion_cm-1": {"(ζ, 0, 0)": {"ζ = 0": [0, 0, 0, 59, 73, 73, 74, 83, 91, 97, 101, 114, 124, 125, 126, 129, 129, 131, 141, 147, 156, 161, 162, 162, 175, 208, 255, 264, 264, 287], "ζ = 1/2*": [59, 68, 70, 73, 79, 84, 89, 99, 105, 107, 107, 114, 117, 118, 128, 134, 134, 139, 148, 152, 158, 160, 160, 162, 184, 206, 235, 249, 272, 278], "ζ = 1": [35, 39, 53, 57, 62, 74, 78, 82, 82, 87, 110, 115, 115, 118, 125, 130, 134, 134, 139, 145, 153, 154, 166, 173, 177, 208, 263, 264, 265, 266]}, "(0, ζ, 0)": {"ζ = 0": [0, 0, 0, 59, 73, 73, 74, 83, 91, 97, 104, 114, 123, 126, 128, 129, 131, 133, 141, 143, 148, 160, 162, 174, 175, 211, 263, 264, 264, 266], "ζ = 1/2*": [22, 24, 36, 60, 67, 73, 75, 83, 89, 97, 101, 114, 120, 122, 127, 129, 133, 133, 139, 146, 149, 157, 164, 174, 176, 210, 263, 264, 265, 266], "ζ = 1": [35, 39, 53, 57, 62, 74, 78, 82, 82, 87, 110, 115, 115, 118, 125, 130, 134, 134, 139, 145, 153, 154, 166, 173, 177, 208, 263, 264, 265, 266]}, "(0, 0, ζ)": {"ζ = 0": [0, 0, 0, 59, 73, 73, 74, 83, 91, 97, 101, 114, 123, 125, 126, 129, 131, 133, 137, 143, 147, 156, 161, 167, 208, 210, 255, 263, 264, 268], "ζ = 1/4*": [21, 27, 38, 55, 67, 68, 75, 81, 82, 102, 105, 115, 118, 122, 126, 128, 128, 132, 138, 144, 146, 155, 165, 169, 208, 209, 258, 263, 264, 267], "ζ = 1/2": [36, 36, 50, 50, 67, 67, 78, 78, 83, 83, 113, 113, 119, 119, 125, 125, 130, 130, 139, 139, 152, 152, 169, 169, 208, 208, 264, 264, 264, 264]}}, "density_of_states": {"bin_width_cm-1": 20, "percent_of_modes": [0, 2, 6, 11, 11, 11, 20, 12, 7, 3, 3, 1, 5, 8, 0]}, "mean_frequency_cm-1": 137, "mean_frequency_by_element_cm-1": {"Ba": 91, "Sr": 106, "Mg": 221, "As": 132}, "debye_temperature_of_the_mean_frequency_K": 262, "widest_gap_cm-1": 24, "branch_groups": [{"branches": 26, "range_cm-1": [0, 211], "kinetic_energy_percent": {"As": 45, "Sr": 23, "Ba": 23}}, {"branches": 4, "range_cm-1": [235, 287], "kinetic_energy_percent": {"Mg": 87, "As": 10}}], "zero_point_energy_meV_per_atom": 25.4, "vibrational_free_energy_meV_per_atom": {"50 K": 25, "100 K": 19, "200 K": -4, "298 K": -39, "600 K": -190, "1000 K": -449}, "vibrational_entropy_J_per_K_mol_atoms": {"50 K": 5.2, "100 K": 14.9, "200 K": 29.3, "298 K": 38.6, "600 K": 55.7, "1000 K": 68.3}, "isochoric_heat_capacity_J_per_K_mol_atoms": {"50 K": 9.8, "100 K": 18.1, "200 K": 22.7, "298 K": 23.9, "600 K": 24.7, "1000 K": 24.8}, "isochoric_specific_heat_at_298_K_J_per_g_K": 0.299, "mean_on_site_force_constant_N_per_m": {"Ba": 78, "Sr": 65, "Mg": 75, "As": 85}, "rms_displacement_along_one_axis_at_298_K_Å": {"Ba": 0.105, "Sr": 0.109, "Mg": 0.109, "As": 0.099}, "rms_displacement_along_one_axis_at_0_K_Å": {"Ba": 0.04, "Sr": 0.046, "Mg": 0.06, "As": 0.044}, "rms_displacement_by_axis_at_298_K_Å": {"Ba": {"a": 0.098, "b": 0.119, "c": 0.095}, "Sr": {"a": 0.109, "b": 0.104, "c": 0.113}, "Mg": {"a": 0.098, "b": 0.113, "c": 0.115}, "As": {"a": 0.092, "b": 0.105, "c": 0.101}}}, "ground_state": {"method": "r²SCAN+rVV10", "program": "dft", "energy_above_hull_meV_per_atom": 50, "magnetic_order": "none"}, "notes_on_the_results": {"notes": ["The zone's boundary is listed only where a wave doubles the cell. The softest mode there has 48% of its kinetic energy on Ba, 34% on As and 11% on Sr, and moves the atoms mostly along c.", "The remaining notes are on the crystal's structure and ground state.", "The crystal lies 50 meV per atom above another structure of this formula, one built by analogy with a form of BaCaMgAs₂, in space group Cmc2_1 too but with its atoms arranged differently."]}, "run_times": {"this_property": ["r²SCAN+rVV10 single point (10 atoms, 80 k-points): 15 s on 4 vCPUs (AMD EPYC).", "r²SCAN+rVV10 single point, 80 runs: from 8 s (10 atoms, 80 k-points) to 47 s (20 atoms, 40 k-points) on 16 vCPUs, summing to 36 min.", "r²SCAN DFPT permittivity and Born charges with their ground state (10 atoms, 80 k-points, further k-points of its own for the field's response): 1.7 min on 16 vCPUs (Intel Xeon).", "phonopy, phonon spectrum and thermal properties from given force constants (10 atoms): 3 s on 4 vCPUs (AMD EPYC).", "phonopy, phonon density of states from given force constants (10 atoms): 3 s on 4 vCPUs (AMD EPYC).", "phonopy, phonon dispersion from given force constants (10 atoms): 2 s on 4 vCPUs (AMD EPYC).", "Together these used 10 vCPU-hours."]}}